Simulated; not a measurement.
{"formula": "RbBaNpS4", "space_group": "I4mm", "property": "Mössbauer parameters", "of": {"nucleus": "237Np"}, "method": {"name": "r²SCAN+rVV10", "program": "dft", "known_error": "In our tests its isomer shifts missed 6 measured ones by 6 mm/s on average, of a range of 92."}, "notes": ["The parameters are for atoms at rest. They are calculated with harder PAW data than usual. Velocities are for the γ ray of 59.54 keV. The coupling is eQVzz, for the ground level's tabulated quadrupole moment Q of +3886 mb (Stone, IAEA, INDC(NDS)-0833, 2021).", "The isomer shift is against NpAl₂, from the density at the nucleus by a straight line that is fitted to the measured shifts of 6 sites. So few sites, of which only one is in a metal, make the known error itself unsure. The one of Np(VI) was missed by 16 mm/s when it was left out of the fit. We haven't compared this nucleus's calculated couplings with measured ones.", "Spin–orbit coupling is left out, which can move the gradients at and beside Np. In our tests it moved some heavy elements' by next to nothing, and Bi's in Bi₂Se₃ by over half.", "The gradients are those of the magnetic state, whose order, uneven filling of the orbitals or slight distortion can give a site a gradient or an asymmetry that the structure's symmetry forbids.", "The remaining notes are on the crystal's structure and ground state.", "A partly filled 5f shell has several states in r²SCAN, and a calculation can end in one that is up to 0.1 eV per atom above the lowest, with another gap and another ranking of the magnetic orders.", "The ground state's moments on neptunium are the spins alone, without the orbital moments that spin–orbit coupling brings. The real moments on neptunium, and their order, may be quite different, or they may vanish.", "r²SCAN puts the filled 5f levels of neptunium too high and the empty ones too low, so the real gap may be much wider than r²SCAN's.", "The ground state's two gaps alone don't show whether spin–orbit coupling has inverted the bands.", "With spin–orbit coupling a gap in r²SCAN+rVV10 is usually too narrow, unless the bands are inverted, so it needn't be nearer the real one than the gap without.", "r²SCAN+rVV10 can choose the wrong magnetic order, or give one to a crystal that really has none."], "caution": "The crystal's structure or ground state is in some doubt; see the notes after the results.", "values": {"sites": {"Np": {"isomer_shift_mm_per_s": -23, "quadrupole_coupling_mm_per_s": null}}}, "structure": {"cell": {"a": 5.196, "c": 15.75}, "sites": [["Rb", "2a", 0, 0, 0], ["Ba", "2a", 0, 0, 0.2776], ["Np", "2a", 0, 0, 0.6376], ["S", "2a", 0, 0, 0.4787], ["S", "2a", 0, 0, 0.7986], ["S", "4b", 0, 0.5, 0.1471]], "relaxed_in": "r²SCAN+rVV10", "starting_structure": "a calculated one from the Alexandria database"}, "ground_state": {"method": "r²SCAN+rVV10", "program": "dft", "energy_above_hull_meV_per_atom": 84, "magnetic_order": "antiferromagnetic", "kind_of_order_is_decided_in_this_method": false}, "notes_on_the_results": {"notes": ["At Np the calculation gives a quadrupole coupling eQVzz of +13.80 mm/s, from Vzz = +7.05 at 41° to its shortest bond (to S) and η = 0.44, with Vzz in 10²¹ V/m².", "No quadrupole coupling is given as a value, since the f shell may be partly filled, and this calculation can't be relied on for which of its orbitals are filled.", "No hyperfine field is given, since at Np it usually comes mostly from the 5f electrons' orbital moment, which needs spin–orbit coupling.", "The remaining notes are on the crystal's structure and ground state.", "The magnetic order is undecided, since the states that were compared may fill their orbitals differently.", "In its magnetic order, a distortion strains the crystal by up to 0.5% and shifts atoms by up to 0.02 Å, which is averaged out in the structure that is given."]}, "run_times": {"this_property": ["r²SCAN+rVV10 single point with electric field gradients (14 atoms, 108 k-points, spin-polarised, 800 eV cutoff): 9.2 min on 16 vCPUs (Intel Xeon)."]}}